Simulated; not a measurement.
{"formula": "Eu5Ru2O12", "space_group": "C2/m", "property": "electric field gradients and quadrupole couplings", "method": {"name": "r²SCAN", "program": "dft", "known_error": "In our tests on 74 crystals, none a known magnet or with a U, 83 quadrupole couplings lay typically 10% from the measured ones, but small ones can be far off, and in four salts with nearly degenerate d orbitals Fe's Mössbauer splittings were mostly 1.6 to 3 times too large."}, "notes": ["The gradients are for atoms at rest. Vzz is the tensor's principal value of largest size. A coupling is the size of eQVzz/h, for the isotope's tabulated quadrupole moment Q (Stone, IAEA, INDC(NDS)-0833, 2021). A site's number counts its element's sites in the structure's order.", "Spin–orbit coupling is left out, which can move the gradients at and beside Eu. In our tests it moved some heavy elements' by next to nothing, and Bi's in Bi₂Se₃ by over half.", "The gradients are those of the magnetic state, whose order, uneven filling of the orbitals or slight distortion can give a site a gradient or an asymmetry that the structure's symmetry forbids. Where it makes a site's atoms differ, the largest is given. An NQR line leaves out the hyperfine field of that order, which would split it.", "The remaining notes are on the crystal's structure and ground state.", "r²SCAN puts Eu's filled 4f levels too high, which narrows the gap of a compound of divalent Eu or closes it, and its volume can be 5% too small. It also binds trivalent Eu too weakly, by about 0.6 eV for each Eu atom beyond its usual error, in our test against measurement.", "Beside the open 4f shell of trivalent Ce, Eu or Yb, the gap in r²SCAN usually opens at the 4f levels, and was 4 to 8 times too narrow in our tests on five oxides.", "r²SCAN can choose the wrong magnetic order, or give one to a crystal that really has none."], "caution": "Some of these results are doubtful; see the notes after them.", "structure": {"cell": {"a": 12.561, "b": 5.849, "c": 7.495, "beta": 107.53}, "sites": [["Eu", "2a", 0, 0, 0], ["Eu", "4i", 0.3061, 0, 0.1427], ["Eu", "4i", 0.3112, 0, 0.6693], ["Ru", "4h", 0, 0.2357, 0.5], ["O", "4i", 0.0006, 0, 0.6878], ["O", "4i", 0.4993, 0, 0.3248], ["O", "8j", 0.1542, 0.2503, 0.0761], ["O", "8j", 0.1605, 0.2573, 0.5797]], "relaxed_in": "r²SCAN", "starting_structure": "a calculated one from the Open Quantum Materials Database"}, "values": {"sites": {"Eu1": {"Vzz_1e21_V_per_m2": null}, "Eu2": {"Vzz_1e21_V_per_m2": null}, "Eu3": {"Vzz_1e21_V_per_m2": null}, "Ru": {"Vzz_1e21_V_per_m2": -1.81, "asymmetry": 0.94, "isotope": "101Ru", "quadrupole_coupling_size_MHz": 20.1, "highest_NQR_line_MHz": 5.36}, "O1": {"Vzz_1e21_V_per_m2": -7.37, "asymmetry": 0.51, "Vzz_axis": "at 90° to its shortest bond (to Ru)", "isotope": "17O", "quadrupole_coupling_size_MHz": 4.56, "highest_NQR_line_MHz": 1.31}, "O2": {"Vzz_1e21_V_per_m2": -6.15, "asymmetry": 0.79, "Vzz_axis": "at 90° to its shortest bond (to Ru)", "isotope": "17O", "quadrupole_coupling_size_MHz": 3.81, "highest_NQR_line_MHz": 1.04}, "O3": {"Vzz_1e21_V_per_m2": 1.7, "asymmetry": 0.38, "isotope": "17O", "quadrupole_coupling_size_MHz": 1.05, "highest_NQR_line_MHz": 0.307}, "O4": {"Vzz_1e21_V_per_m2": 4.63, "asymmetry": 0.39, "Vzz_axis": "towards a neighbouring Ru", "isotope": "17O", "quadrupole_coupling_size_MHz": 2.87, "highest_NQR_line_MHz": 0.836}}}, "ground_state": {"method": "r²SCAN", "program": "dft", "energy_above_hull_meV_per_atom": 0, "magnetic_order": "antiferromagnetic"}, "notes_on_the_results": {"notes": ["In 10²¹ V/m², Vzz comes out as +14.9 (asymmetry 0.43) at Eu1, −4.59 (asymmetry 0.78) at Eu2 and −3.53 (asymmetry 0.30) at Eu3. That isn't given as a value, since the f shell isn't half full, and this calculation can't be relied on for which of its orbitals are filled.", "By Löwdin's projections, O1's p orbital along the axis of Vzz holds 1.73 electrons, and the two across it 1.56 each on average; O2's p orbital along the axis of Vzz holds 1.72 electrons, and the two across it 1.59 each on average; O4's p orbital along the axis of Vzz holds 1.56 electrons, and the two across it 1.67 each on average. These counts move charge from anions to cations, so they compare only between sites with like neighbours, and to about 0.03 electron. In our tests an imbalance of under 0.2 electron followed the gradient poorly.", "Where the asymmetry is near 1, Vzz's sign and axis say little.", "The remaining notes are on the crystal's structure and ground state.", "Its Eu has a moment of about 6 μB, which marks it as trivalent, or nearly so. The real trivalent ion has no moment in its ground state, since its orbital moment, which is left out here, cancels its spin. r²SCAN also puts its one empty majority-spin 4f level at or just above the Fermi level, which closes any real gap or makes it far too narrow.", "In its magnetic order, a distortion strains the crystal by up to 0.7% and shifts atoms by up to 0.03 Å, which is averaged out in the structure that is given.", "The ground state leaves out spin–orbit coupling, which is strong on Ru, and can change or remove the moments, and with them the order and any gap."]}, "run_times": {"this_property": ["r²SCAN single point with electric field gradients (38 atoms, 120 k-points, spin-polarised): 5.7 min on 16 vCPUs (AMD EPYC).", "r²SCAN single point (38 atoms, 120 k-points, spin-polarised): 7.6 min on 16 vCPUs (AMD EPYC).", "Together these used 3.5 vCPU-hours."]}}